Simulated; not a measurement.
{"formula": "Tl2SnTeSe5", "space_group": "Cmc2_1", "property": "electric field gradients and quadrupole couplings", "method": {"name": "r²SCAN+rVV10", "program": "dft", "known_error": "In our tests on 74 crystals, 83 quadrupole couplings of various elements lay typically 10% from the measured ones, and within 25% four times in five, though small ones can be far off."}, "notes": ["The gradients are for atoms at rest. Vzz is the tensor's principal value of largest size. A site's number counts its element's sites in the structure's order.", "Spin–orbit coupling is left out, which can move the gradients at and beside Tl, Sn and Te. In our tests it moved some heavy elements' by next to nothing, and Bi's in Bi₂Se₃ by over half.", "We haven't compared a gradient at Tl1 and Tl2 with measurement, so the known error doesn't cover it.", "The remaining notes are on the crystal's structure and ground state.", "The ground state's band edges weren't searched for again with spin–orbit coupling, so its gap with that may be too wide. The ground state's two gaps alone don't show whether spin–orbit coupling has inverted the bands."], "caution": "The crystal's structure or ground state is in some doubt; see the notes after the results.", "structure": {"cell": {"a": 4.07, "b": 18.999, "c": 13.486}, "sites": [["Tl", "4a", 0, 0.1141, 0], ["Tl", "4a", 0, 0.1338, 0.369], ["Sn", "4a", 0, 0.4408, 0.2587], ["Te", "4a", 0, 0.2221, 0.656], ["Se", "4a", 0, 0.0404, 0.6402], ["Se", "4a", 0, 0.2878, 0.0211], ["Se", "4a", 0, 0.3126, 0.3169], ["Se", "4a", 0, 0.3516, 0.6833], ["Se", "4a", 0, 0.4865, 0.9112]], "relaxed_in": "r²SCAN+rVV10", "starting_structure": "a calculated one from the Alexandria database"}, "values": {"sites": {"Tl1": {"Vzz_1e21_V_per_m2": -6.5, "asymmetry": 0.43}, "Tl2": {"Vzz_1e21_V_per_m2": 7.2, "asymmetry": 0.1}, "Sn": {"Vzz_1e21_V_per_m2": -8.76, "asymmetry": 0.44}, "Te": {"Vzz_1e21_V_per_m2": -15.6, "asymmetry": 0.27}, "Se1": {"Vzz_1e21_V_per_m2": -32.7, "asymmetry": 0.49, "Vzz_axis": "at 88° to its shortest bond (to Sn)"}, "Se2": {"Vzz_1e21_V_per_m2": -38.6, "asymmetry": 0.28, "Vzz_axis": "at 86° to its shortest bond (to Te)"}, "Se3": {"Vzz_1e21_V_per_m2": 19.2, "asymmetry": 0.47, "Vzz_axis": "towards a neighbouring Sn"}, "Se4": {"Vzz_1e21_V_per_m2": 44.1, "asymmetry": 0.18, "Vzz_axis": "towards a neighbouring Te"}, "Se5": {"Vzz_1e21_V_per_m2": 33.5, "asymmetry": 0.21, "Vzz_axis": "towards a neighbouring Sn"}}}, "ground_state": {"method": "r²SCAN+rVV10", "program": "dft", "energy_above_hull_meV_per_atom": 11, "magnetic_order": "none"}, "notes_on_the_results": {"notes": ["By Löwdin's projections, Se2's p orbital along the axis of Vzz holds 1.76 electrons, and the two across it 1.31 each on average; Se4's p orbital along the axis of Vzz holds 1.12 electrons, and the two across it 1.64 each on average; Se5's p orbital along the axis of Vzz holds 1.24 electrons, and the two across it 1.62 each on average. These counts move charge from anions to cations, so they compare only between sites with like neighbours, and to about 0.03 electron. In our tests such counts followed large changes of a gradient, but not always those of about 10%.", "The remaining notes are on the crystal's structure and ground state.", "In r²SCAN+rVV10, a gap as narrow as this crystal's is often half the real one, or less."]}, "run_times": {"this_property": ["r²SCAN+rVV10 single point with electric field gradients (18 atoms, 80 k-points): 32 s on 16 vCPUs (Intel Xeon).", "r²SCAN+rVV10 single point (18 atoms, 80 k-points): 41 s on 16 vCPUs (Intel Xeon).", "Together these used 19 vCPU-minutes."]}}